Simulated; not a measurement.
{"formula": "CuNbO3", "space_group": "P2_1/c", "property": "point defect", "of": {"defect": "interstitial O"}, "method": {"name": "r²SCAN supercell at one k-point, searched from several starting structures in PBEsol, relaxed in VASP, given its energies by single points in our DFT code, corrected for its size, and set against HSE06's band edges", "program": "VASP 6.6.1 for the supercells' structures, with our DFT code for their energies, our DFT code for the band edges and the permittivity, and pydefect 0.10.1 for the correction", "known_error": "This sort of defect wasn't checked systematically, but donors' levels deeper than 0.1 eV were 0.4 eV from measured ones on average, and anion vacancies' 0.6 eV; formation energies were 0.5 eV off for Schottky and Frenkel pairs, nearly all in halides, and a like calculation of neutral oxygen vacancies was 0.8 eV off. All those tests but the oxygen vacancies' had VASP's energies for the supercells, and not our DFT code's. The cells weren't relaxed again in our DFT code, which would usually change the energies only slightly. A capture's relaxation and emission peak are more sensitive to that."}, "notes": ["Charges from 0 to −2 were calculated, in a supercell of 80 atoms whose images lie 10.2 Å apart. There, at one mean-value k-point, away from Γ, VASP relaxed nine defect structures with PBEsol, and then, with r²SCAN, the best at each charge that the defect held. A relaxation stops, often at its first step in the second functional, once it is predicted to gain under 4 meV more in the first or 8 meV in the second, and that gain is counted. One that runs out of steps may have up to 50 meV left. The size correction (after Kumagai and Oba) uses a static permittivity of 35 to 54 by axis.", "Each charge's spin was chosen at a k-point that splits degenerate levels, and in PBEsol unless another came close there, so a higher one may be the true one. Only its likeliest places were calculated, so a lower one may have been missed. Only the nearest neighbours are listed, so longer bonds may be left out.", "The remaining notes are on the crystal's structure and ground state.", "A real form can lie above another if it is made at high pressure or temperature. DFT can also misrank two forms, as r²SCAN puts rutile above anatase, and hcp Co above bcc.", "r²SCAN binds monovalent Cu in oxides too weakly against divalent Cu and the metal, by about 0.1 eV for each Cu atom in our test against measurement. So it makes Cu₂O unstable against CuO and Cu, though the real one is stable.", "r²SCAN puts Cu's and Ag's filled d levels too high, so such a compound's gap is typically 0.8 to 1.5 eV too narrow, and can close."], "caution": "Some of these results are doubtful; see the notes after them.", "structure": {"cell": {"a": 5.65, "b": 5.115, "c": 7.685, "beta": 95.35}, "sites": [["Cu", "4e", 0.2403, 0.2303, 0.0025], ["Nb", "4e", 0.2584, 0.732, 0.2815], ["O", "4e", 0.0527, 0.0646, 0.8079], ["O", "4e", 0.247, 0.6215, 0.0056], ["O", "4e", 0.437, 0.0549, 0.1917]], "relaxed_in": "r²SCAN", "starting_structure": "a measured one from the Crystallography Open Database"}, "values": {"host_band_gap_eV": 1.82, "stable_charges": [0, -1, -2], "further_charges_may_be_stable": true, "transition_levels": [{"charges": "0/-1", "above_valence_band_eV": 0.72, "below_conduction_band_eV": 1.09}, {"charges": "-1/-2", "above_valence_band_eV": 1.13, "below_conduction_band_eV": 0.69}], "formation_energy_with_fermi_level_at_valence_band_top_eV": {"0": 2.17, "-1": 2.9, "-2": 4.03}, "formation_energy_with_fermi_level_in_mid_gap_eV": 1.99, "growth_for_these_energies": {"favours_the_defect": "most", "chemical_potentials_from_elements_at_0_K_eV": {"O": -1.54}, "in_equilibrium_with": ["the phases into which the crystal would decompose, in its place", "elemental Cu", "solid CuO from the Materials Project"]}, "unpaired_electrons": {"0": 0, "-1": 1, "-2": 0}, "capture_of_a_carrier": {"charge_before": 0, "captures": "electron", "zero_phonon_line_eV": 1.09, "relaxation_energy_eV": 0.26, "mean_phonon_energy_meV": 46, "huang_rhys_factor": null, "classical_barrier_to_nonradiative_capture_eV": null, "emission_peak_if_radiative_eV": 0.83, "emission_width_at_300_K_eV": 0.31}}, "ground_state": {"method": "r²SCAN", "program": "our DFT code", "energy_above_hull_meV_per_atom": 73, "magnetic_order": "none"}, "notes_on_the_results": {"notes": ["Aligned by the mean electrostatic potential, HSE06's valence-band top lies 0.89 eV below r²SCAN's, and its conduction-band bottom 0.12 eV above r²SCAN's, whose gap is 0.82 eV with the supercell's settings. Unless it is said below, a deep level stays put while those edges move, so its depth changes by that edge's shift.", "The formation energies and levels are from single points in our DFT code with r²SCAN, at the same k-point, on the structures that VASP relaxed: the perfect cell's and the defect's at charges of 0, −1 and −2, and also as the trapped hole distorts it. The elements' energies are our DFT code's too, as the chemical potentials are. The structures, the spins, the orbitals that decide which states count and the relaxation that follows a capture are VASP's. So are r²SCAN's own gap and band edges above.", "At a charge of −2, it has 1 Cu at 1.98 Å, 2 Nb at 2.01 Å and 2 O at 2.27 to 2.36 Å, and one O atom has moved 0.9 Å away from it. At a charge of −1, with one unpaired electron and 42% of the atoms' spin on one Cu, it has 2 Cu at 1.88 to 2.02 Å, 2 Nb at 2.04 to 2.07 Å and 2 O at 2.25 Å, and 2 O atoms have moved 0.6 to 0.7 Å away from it. At a charge of 0, it has 2 Cu at 1.86 to 2.01 Å, 2 Nb at 2.05 to 2.10 Å and 2 O at 2.23 Å, and 2 O atoms have moved 0.6 to 0.7 Å away from it.", "These energies put the crystal 73 meV per atom above its competing phases of other formulas, so it is taken as level with them, which narrows the chemical potentials' range or fixes them. From its element at 0 K, whatever else that would form, it costs 1.54 eV less.", "At a charge of 0 the defect can capture an electron from the conduction-band bottom, which frees 1.09 eV. The atoms then move, by 1.2 amu^½ Å in mass-weighted distance, and give 0.26 eV to phonons, so the emission peaks at 0.83 eV. Of that relaxation, 0.15 eV is the correction for the cell's size, mostly for the ions' polarisation beyond it. The motion and its forces are only those within the cell. By the forces that set off that motion, the phonons' mean energy is 46 meV. That makes the band 0.26 eV wide at half its height in the cold, and 0.31 eV at 300 K. The classical barrier to capture and the Huang–Rhys factor are too sensitive to the small forces that were left on the initial structure to be given. Any error in HSE06's gap passes into these energies. Stiff modes rule the phonons' mean energy, so a Huang–Rhys factor made from it would be a lower bound. In our tests in GaN, this method's emission peaks were 0.15 to 0.9 eV too low.", "No run was made at a positive charge, since the search stops where PBEsol shows no level of the defect's own for more holes, so such a state isn't ruled out.", "O₂ is taken as no richer than at 1000 K and 1 bar, and all else is at 0 K. No growth is in equilibrium with so unstable a crystal. Its own atoms' chemical potentials are on average 0.07 eV higher than those that are used, and one element's may be many times that, which would shift the formation energies, but not the levels.", "The remaining notes are on the crystal's structure and ground state.", "The crystal's relaxation began in space group Pc with 20 atoms in the primitive cell, and ended within 0.03 Å of the higher symmetry of space group P2_1/c.", "Another structure of this formula, a measured one (COD 1530352) in space group C2/m, lies 41 meV per atom below the crystal."]}, "run_times": {"this_property": ["Our DFT code, r²SCAN single point (20 atoms, 48 k-points): 16 s on 4 vCPUs (Intel Xeon).", "Our DFT code, r²SCAN single point (20 atoms, 168 k-points): 8 s on 16 vCPUs (AMD EPYC).", "Our DFT code, HSE06 single point with band energies (20 atoms, 72 k-points, bands at 4 k-points): 2.9 min on 16 vCPUs (Intel Xeon).", "Our DFT code, r²SCAN single point with band energies (20 atoms, 80 k-points, bands at 4 k-points): 19 s on 4 vCPUs (Intel Xeon).", "Our DFT code, r²SCAN DFPT Γ-point phonons, permittivity and Born charges with their ground state (20 atoms, 96 k-points, further k-points of its own for the field's response): 1.9 min on 16 vCPUs (AMD EPYC).", "pydefect, finite-size charge corrections, 16 runs: 2 to 6 s each on 4 vCPUs (AMD EPYC), summing to 58 s.", "Our DFT code, r²SCAN single point, 5 runs (1 k-point): from 22 s (81 atoms) to 78 s (81 atoms, charged cell) on 4 vCPUs (Intel Xeon), summing to 3.7 min.", "Our DFT code, r²SCAN single point with band energies (20 atoms, 80 k-points, bands at 14 k-points): 36 s on 4 vCPUs (Intel Xeon).", "Its runs, timed or not, include those on the perfect crystal, and any on an element, but not those behind its hull of competing phases."]}}